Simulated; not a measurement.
{"formula": "RbNaTe", "space_group": "P4/nmm", "property": "relaxed structure and formation energy", "method": {"name": "r²SCAN+rVV10", "program": "dft"}, "notes": ["A learned potential took the relaxation's first steps, and DFT finished it. No distortion of lower symmetry was looked for, except any that an order of spins or orbitals brings, so the crystal may be unstable against one.", "The values with spin–orbit coupling rest on a further run, with no atom moved. All the others leave it out.", "The hull is built from a list of measured and predicted phases of these elements, in the same method. Most of those were relaxed by a learned potential and then loosely by DFT, which in a few left the potential's cell as it was.", "The formation energy is relative to bcc Rb, bcc Na and trigonal Te.", "The gap in r²SCAN+rVV10 is typically 20 to 30% too narrow, by our tests.", "With spin–orbit coupling a gap in r²SCAN+rVV10 is usually too narrow, so it needn't be nearer the real one than the gap without."], "values": {"formation_energy_eV_per_atom": -1.206, "energy_above_hull_meV_per_atom": 0, "cohesive_energy_eV_per_atom": 2.7, "band_gap_eV": 2.53, "gap_is_direct": false, "least_direct_gap_eV": 2.56, "density_g_per_cm3": 3.57, "volume_Å3_per_atom": 36.61, "magnetic_order": "none", "formation_energy_with_spin_orbit_eV_per_atom": -1.201, "band_gap_with_spin_orbit_eV": 2.3, "least_direct_gap_with_spin_orbit_eV": 2.33, "dimensions_of_bonding": 3, "is_polar": false, "nearest_neighbours_Å": {"Na–Te": 3.12, "Rb–Te": 3.67}, "neighbours": {"Rb": "5 Te (1 at 3.67 and 4 at 3.79 Å) [RbTe₅ square pyramid]", "Na": "4 Te at 3.12 Å [NaTe₄ tetrahedron]", "Te": "4 Na at 3.12 Å and 5 Rb (1 at 3.67 and 4 at 3.79 Å)"}, "shortest_distances_of_other_pairs_Å": {"Na–Na": 3.64, "Rb–Na": 3.85}, "lowest_mixture_of_other_formulas": [{"formula": "Rb2Na12Te7", "space_group": "P-6", "share_of_atoms": 0.583, "formation_energy_eV_per_atom": -1.131, "structure_is_from": "Alexandria"}, {"formula": "Rb2Te", "space_group": "Pnma", "share_of_atoms": 0.417, "formation_energy_eV_per_atom": -1.198, "structure_is_from": "the Materials Project"}], "energy_above_that_mixture_meV_per_atom": -47}, "structure": {"origin_choice": 2, "cell": {"a": 5.141, "c": 8.31}, "sites": [["Rb", "2c", 0.25, 0.25, 0.3447], ["Na", "2a", 0.75, 0.25, 0], ["Te", "2c", 0.25, 0.25, 0.7862]], "relaxed_in": "r²SCAN+rVV10", "before_relaxation": {"source": "a calculated one, made by putting other elements into a structure from the Materials Project or the Crystallography Open Database and relaxing it with the learned potential PET-OMat", "space_group": "P4/nmm", "origin_choice": 2, "cell": {"a": 5.224, "c": 8.461}, "sites": [["Rb", "2c", 0.25, 0.25, 0.3448], ["Na", "2a", 0.75, 0.25, 0], ["Te", "2c", 0.25, 0.25, 0.7869]]}}, "notes_on_the_results": {"notes": ["Through its 4 Te, Na shares edges with 4 Na, and corners with 4 Na (Na–Te–Na 111°). That count leaves out Rb.", "Another structure of this formula, one built by analogy with a form of KNaTe, in space group Pnma, lies 1 meV per atom below the crystal, which counts as a tie, and its volume is about 4% smaller.", "The relaxed crystal is itself among the listed phases, one built by analogy with a form of CsNaTe.", "No moments survive from a start with parallel spins.", "The band gap is indirect, from Z to Γ. The least direct gap lies at Γ."], "on_the_method": {"known_error": "On compounds with a large volume per atom in our tests, it missed measured formation enthalpies by 0.06 eV per atom and volumes by 1.7% on average. Its competing phases and elements may have used any of our builds. Put on one zero, their energies agreed within 0.13 meV per atom in nine of ten, but about one magnetic run in fifty ended in another state."}}, "run_times": {"relaxation_and_ground_state": ["The learned potential PET-MAD, first guess at the structure, which DFT may not use (6 atoms): 10 s on 4 vCPUs (Intel Xeon).", "r²SCAN+rVV10 single point (6 atoms, 75 k-points, spin-polarised): 7 s on 4 vCPUs (Intel Xeon 6975P-C).", "r²SCAN+rVV10 relaxation, 2 runs (6 atoms): 7 s (75 k-points, 6 steps) and 7 s (192 k-points, 2 steps) on 4 vCPUs (Intel Xeon 6975P-C).", "r²SCAN+rVV10 single point with band energies, 2 runs (6 atoms, 75 k-points): 6 s (bands at 7 k-points) and 10 s (bands at 40 k-points) on 4 vCPUs.", "r²SCAN+rVV10 single point (6 atoms, 36 k-points): 5 s on 4 vCPUs (Intel Xeon 6975P-C).", "r²SCAN+rVV10+SOC single point with band energies (6 atoms, 36 k-points, bands at 11 k-points): 12 s on 4 vCPUs (Intel Xeon 6975P-C).", "r²SCAN+rVV10+SOC single point with band energies (6 atoms, 36 k-points, with a search for the band edges over many further k-points): 4 s on 16 vCPUs (AMD EPYC).", "Together these used 5.3 vCPU-minutes."]}}